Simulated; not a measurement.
{"formula": "Mg3Ni4In", "space_group": "P4/mmm", "property": "orbital make-up of the electronic states", "method": {"name": "r²SCAN, with Löwdin's projections of the states", "program": "our DFT code", "known_error": "In our tests on 61 crystals, our DFT code and VASP agreed within 0.05 eV on a centre and 1 point on a share nine times in ten, but another choice of orbitals often changes a share by 10 to 60% of itself, and typically moves a centre by 0.1 eV, or by 0.3 for an early metal's d and 0.7 for a metal's p."}, "notes": ["Our DFT code projects the states on free atoms' orbitals, made orthogonal by Löwdin's method, and our own script averages over energy, so counts and shares are approximate.", "A shell's centre is the mean energy of the middle 80% of its filled states, over all its element's atoms, and its marks are the means around their 10% and 90% points. Its count includes its share of the bonds, so a formally empty shell has one too.", "Energies are from the Fermi level, and states are counted down to −12 eV, or −17 for In 5s and In 5p. A shell may have gaps between its marks, so its centre is a mean and needn't be a level. Weight in a distant band can pull a mark far out, and the centre too.", "Densities of states are of both spins, and are converged to about 5%, except beside narrow peaks and in dips. Those at the Fermi level are averaged over about 0.1 eV, so beside a steep edge they take in its tail.", "The rest of the states lies in shells that aren't named, such as most elements' outer s, or in no orbital, as between the atoms. Most metals' empty p shells aren't projected on, so their neighbours' counts and shares take in part of that weight.", "These states are calculated without spin–orbit coupling, which would split In 5p."], "caution": "The crystal's structure or ground state is in some doubt; see the notes after the results.", "structure": {"cell": {"a": 4.293, "c": 6.104}, "sites": [["Mg", "1a", 0, 0, 0], ["Mg", "1b", 0, 0, 0.5], ["Mg", "1c", 0.5, 0.5, 0], ["Ni", "4i", 0, 0.5, 0.2475], ["In", "1d", 0.5, 0.5, 0.5]], "relaxed_in": "r²SCAN", "starting_structure": "a calculated one from the Alexandria database"}, "values": {"filled_shells": {"Ni 3d": {"electrons_per_atom": 9.1, "centre_eV": -1.81, "lower_mark_eV": -2.9, "upper_mark_eV": -1.1}, "In 5s": {"electrons_per_atom": 1.4, "centre_eV": -6.62, "lower_mark_eV": -8.7, "upper_mark_eV": -3.0}, "In 5p": {"electrons_per_atom": 3.1, "centre_eV": -3.51, "lower_mark_eV": -6.1, "upper_mark_eV": -0.9}}, "states_at_the_fermi_level_per_eV_per_atom": 0.49, "mean_states_per_eV_per_atom_in_ranges_from_the_fermi_level": {"−1.5 to 0 eV": 1.16, "−0.3 to 0 eV": 0.36, "0 to 0.3 eV": 0.56, "0 to 1.5 eV": 0.37}, "shares_at_the_fermi_level_percent": {"Ni 3d": 62, "In 5p": 11, "In 5s": 1, "the rest": 25}, "states_at_the_fermi_level_per_eV_per_atom_of_its_element": {"Ni 3d": 0.61, "In 5s": 0.054, "In 5p": 0.45}}, "ground_state": {"method": "r²SCAN", "program": "our DFT code", "energy_above_hull_meV_per_atom": 46, "magnetic_order": "ferromagnetic", "kind_of_order_is_decided_in_this_method": false}, "notes_on_the_results": {"notes": ["Within 1.5 eV of the Fermi level the density of states, per eV and atom and averaged over about 0.1 eV, is highest (4.26) at the lower end of that range. Within 1.5 eV of the Fermi level it is lowest (0.25) at the upper end of that range.", "The remaining notes are on the crystal's structure and ground state.", "The magnetic order is undecided, since the lowest states are too close to rank with confidence. DFT often gives a metal weak moments that the real one lacks, so this one's may not be real."]}, "run_times": {"this_property": ["Our DFT code, r²SCAN single point with density of states (8 atoms, 384 k-points, 2,475-point k-mesh for the density of states, spin-polarised): 33 s on 16 vCPUs (AMD EPYC)."]}}